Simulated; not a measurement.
{"formula": "FeIr3", "space_group": "Pmmm", "property": "magnetic ground state among collinear orders", "method": {"name": "r²SCAN", "program": "dft", "known_error": "On metals of V to Ni other than oxides and halides in our tests, it told rightly whether a magnet has a net moment or is an antiferromagnet in 82 of 96, made strong magnets' net moments 14% too large on average, and gave moments to 13 of 22 that have no magnetic order. Its competing phases and elements may have used any of our builds. Put on one zero, their energies agreed within 0.13 meV per atom in nine of ten, but about one magnetic run in fifty ended in another state."}, "notes": ["The moments are spins alone, and a site's is that within a sphere whose radius is about 0.4 of its atom's shortest bond.", "A label such as Ir2 counts that element's sites, in the structure's order.", "The values with spin–orbit coupling rest on a further run, with no atom moved and the spins started along c. All the others leave it out.", "r²SCAN puts the magnetic metals Cr, Fe and Co too low in energy beside many of their compounds, so one that has been made can seem unstable, most of all where that element is among its competing phases.", "Plain r²SCAN's moments in the antiferromagnetic metals that we tested were about right where the measured ones are large, but 1 to 2 μB too high where those are about 2 μB or less. Plain r²SCAN also gives moments, small or large, to many metals that have no magnetic order."], "caution": "Some of these results are doubtful; see the notes after them.", "values": {"magnetic_order": "antiferromagnetic", "kind_of_order_is_decided_in_this_method": true, "net_moment_μB_per_formula_unit": 0.0, "site_moments_μB": {"Fe": [3.12, -3.12], "Ir2": [0.05, -0.05]}, "with_spin_orbit": {"sizes_of_spin_moments_μB": {"Fe": 3.1}}, "without_it_on_the_same_k_points": {"sizes_of_spin_moments_μB": {"Fe": 3.12}}, "list_of_orders": [{"order": "the ground state's order (spins opposed in none of the Fe–Fe pairs at 2.72 Å, none at 3.75 Å, all at 5.41 Å and none at 5.43 Å)", "energy_meV_per_magnetic_atom": -24}, {"order": "spins opposed in half of the Fe–Fe pairs at 2.72 Å, all at 3.75 Å, all at 5.41 Å and all at 5.43 Å", "energy_meV_per_magnetic_atom": -20}, {"order": "parallel spins", "energy_meV_per_magnetic_atom": 0}, {"order": "spins opposed in all of the Fe–Fe pairs at 2.72 Å, none at 3.75 Å, none at 5.41 Å and none at 5.43 Å", "energy_meV_per_magnetic_atom": 17.7}]}, "structure": {"cell": {"a": 2.719, "b": 3.764, "c": 5.378}, "sites": [["Fe", "1a", 0, 0, 0], ["Ir", "1c", 0, 0, 0.5], ["Ir", "2t", 0.5, 0.5, 0.2455]], "relaxed_in": "r²SCAN", "starting_structure": "a calculated one from the Alexandria database"}, "ground_state": {"method": "r²SCAN", "program": "dft", "energy_above_hull_meV_per_atom": 51}, "notes_on_the_results": {"notes": ["By their coarse meshes of k-points, the list's energies can be several meV off.", "Another structure of this formula, one from the Materials Project in space group I4/mmm, lies 35 meV per atom below the crystal.", "Another structure of this formula, one from the Materials Project in space group Pm-3m, lies 20 meV per atom below the crystal.", "Spins are parallel out to 4.64 Å, and opposed in all of the Fe–Fe pairs at 5.38 Å and in none at 5.44 Å. The spins form alternating (001) layers, 5.4 Å apart.", "This is the lowest state found from 13 collinear starts. The list's distances and energies, per Fe, are from rougher runs with fewer k-points, on the structure relaxed from parallel spins. With the two compared states relaxed and with the full k-points, this state lies 27 meV per Fe below parallel spins. The list leaves out further states, from +21 up."]}}